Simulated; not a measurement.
{"formula": "Ba3ZnPu2O9", "space_group": "P-3m1", "property": "refractive index and optical absorption", "method": {"name": "r²SCAN by independent particles, moved to HSE06's gap, without excitons, local fields, phonons or spin–orbit coupling", "program": "dft", "known_error": "We have no test on magnets, and in our tests on 54 other crystals with direct gaps over 1.2 eV, it missed the refractive index measured below the gap by 3% on average."}, "notes": ["Spin–orbit coupling, which is left out, splits a partly filled f shell, and may change the gap and this spectrum markedly.", "The onsets share the error of HSE06's gap. We have no test on such magnets, and in our tests on four magnetic dioxides of actinides HSE06 missed the measured gap by 0.3 eV on average.", "The remaining notes are on the crystal's structure and ground state.", "A partly filled 5f shell has several states in r²SCAN, and a calculation can end in one that is up to 0.1 eV per atom above the lowest, with another gap and another ranking of the magnetic orders.", "r²SCAN puts the filled 5f levels of plutonium too high and the empty ones too low, so the real gap may be much wider than r²SCAN's, as it was by 1.5 to 2 eV in our tests of three dioxides.", "r²SCAN can choose the wrong magnetic order, or give one to a crystal that really has none."], "caution": "Some of these results are doubtful; see the notes after them.", "values": {"refractive_index_at_long_wavelengths": 2.13, "electronic_permittivity": 4.56, "refractive_index_at_589_nm": 2.21, "refractive_index_at_589_nm_by_polarisation": {"across c": 2.19, "along c": 2.23}, "birefringence_at_long_wavelengths": 0.032, "birefringence_at_589_nm": 0.038, "abbe_number": 19, "onset_of_direct_absorption_at_1_per_μm_eV": 2.96, "onset_above_band_gap_eV": 0.03, "onset_of_direct_absorption_at_10_per_μm_eV": 3.91, "direct_absorption_at_589_nm_per_μm": 0, "efficiency_of_an_ideal_solar_cell_0.5_μm_thick_by_direct_absorption_percent": 4.1}, "structure": {"cell": {"a": 5.994, "c": 7.395}, "sites": [["Ba", "1a", 0, 0, 0], ["Ba", "2d", "1/3", "2/3", 0.3462], ["Zn", "1b", 0, 0, 0.5], ["Pu", "2d", "1/3", "2/3", 0.8232], ["O", "3e", 0.5, 0, 0], ["O", "6i", 0.1673, 0.8327, 0.6661]], "relaxed_in": "r²SCAN", "starting_structure": "a calculated one from the Alexandria database"}, "ground_state": {"method": "r²SCAN", "program": "dft", "energy_above_hull_meV_per_atom": 10, "magnetic_order": "antiferromagnetic"}, "notes_on_the_results": {"notes": ["Every transition is moved up by 1.86 eV, which makes the least direct gap 2.96 eV, as in HSE06. The band gap in HSE06 is 2.93 eV, and without phonons nothing is absorbed between the two.", "The transition across r²SCAN's least direct gap is forbidden or nearly so: its Kane energy 2|p|²/m is under 0.01 eV. The first transition at that point whose mean Kane energy is 1 eV or more lies 2.29 eV higher.", "Up to 10 eV, the mean ε₂, smoothed by 0.1 eV, has peaks of 1.4 at 4.0 eV, 4.4 at 5.2 eV and 4.1 at 6.3 eV.", "Sunlight (AM1.5G) offers 2.3 mA/cm² above the band gap of 2.93 eV, of which a film 500 nm thick on a mirror, with no reflection at its front, absorbs 1.7. With only the radiative loss of a perfect absorber with that gap, a film's efficiency would be 4.1%. That is as uncertain as the absorption near the edge.", "The shift exceeds the gap that it corrects, so the strength of the absorption near the edge is uncertain. Where that absorption is strong, the index is uncertain too, even at long wavelengths. In a magnet one shift for all transitions is crude, and those within an ion's own shell, which colour many such crystals, are missing. With Pu, spin–orbit coupling could lower the edge by anything from almost nothing to about 1.2 eV, and no value from this spectrum is corrected for that. If p, d or f levels of Pu form a band edge, spin–orbit coupling mixes them, which can brighten a weak or forbidden transition, though not one that parity forbids. r²SCAN misplaces the f levels of Pu, so the transitions from or to them are unreliable.", "The remaining notes are on the crystal's structure and ground state.", "The ground state's moments on plutonium are the spins alone, without the orbital moments that spin–orbit coupling brings. The real moments on plutonium, and their order, may be quite different, or they may vanish."]}, "run_times": {"this_property": ["HSE06 single point with band energies, 2 runs (30 atoms, 36 k-points, bands at 3 k-points, spin-polarised): 7.8 to 78 min each on 32 vCPUs.", "PBEsol+U single point, 2 runs (30 atoms, 9 k-points, spin-polarised): 22 to 48 s each on 4 vCPUs (Intel Xeon).", "PBEsol+U search for the lowest filling of the orbitals (30 atoms, 9 k-points, spin-polarised, light settings): 22 min on 4 vCPUs (Intel Xeon).", "r²SCAN single point with independent-particle optics, 2 runs (30 atoms, 144 k-points, spin-polarised): 46 s (1 k-point for the optics, 118 empty bands) and 22 min (174 empty bands, k·p interpolation between the k-points) on 16 vCPUs.", "Together these used 53 vCPU-hours."]}}